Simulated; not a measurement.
{"material": "amorphous SiO₂/largely crystalline HfO₂ with an oxide layer of 75% P and 25% Al", "family": "dipole layers between amorphous silica and largely crystalline hafnia", "design": {"dopant": "P", "codopant": "Al", "share": 25}, "added_cations_1e14_per_cm2": {"Al": 1.81, "P": 5.44}, "method": "Learned potentials made this structure. NEP89 quenched the two films, and PET-MAD relaxed them, and then, with every mass set to 25 u, melted the middle of the stack at 5000 K, held it at 3200 K for 4.5 ps, cooled it to 1400 K in 9 ps and then to 100 K, and relaxed it. r²SCAN at 500 eV (PAW, Γ point, dipole correction) then relaxed it for up to 12 steps, towards 0.12 eV/Å. Atoms tagged 0 stayed where the potentials put them, and those tagged 2 moved as one body. The undoped stacks' and crystalline oxides' values were calculated beforehand in the DFT code, with the same PAW files. A threshold shift is the vacuum step of a blank, which is the same stack with a layer of HfO₂, less this stack's. In trials with P alone, no chain of bonds joined the silica to the hafnia in 3 of 16 cells. The shift of such a cell is that of two separate faces with the oxide between them, and not of a bonded gate stack.", "check_against_measurements": "This method missed its check: for six elements, differences between mean shifts were 0.32 V off, where 0.25 was allowed and predicting no change gives 0.44. That supports a large change's direction, and not its size. The other quantities are unchecked. Measured with Al alone, in other stacks: +40 mV for each 10¹⁴/cm² (Suarez-Segovia et al., IEEE Electron Device Letters), and +0.12 V for 0.56 nm of its oxide (Zheng et al., IEEE Transactions on Electron Devices, 2022). No measured shift was compared for P.", "limits": "There is no silicon channel, gate metal or fixed charge, and the layer was put at the interface by hand. The potentials have no explicit long-range electrostatics. PET-MAD's energies favour large dipoles more than r²SCAN's do, so it probably exaggerates differences between layers. The slab's free faces can set its gap. The melt's height is fixed by an assumed volume for each oxide, which the added thickness mostly repeats.", "note": "This is one small glass. Its step scatters from glass to glass by 0.6 to 1.2 V, depending on the layer, so only the mean of many is a prediction. A state's shares are as the DFT code divides it among the atoms, and another division would give other shares.", "zero_of_the_shifts": "The blank only adds HfO₂ to HfO₂, which should shift nothing, yet its vacuum step lies 0.26 ± 0.05 V from that of the stack with no layer, for an unknown cause. So the zero of these shifts is unsure by about that much, and those from the blank were mostly more negative than the measured ones.", "threshold_shift_of_all_cells_V": {"mean": -0.291, "standard_error": 0.093, "cells": 126, "mean_from_the_stack_with_no_layer": -0.027}, "r2SCAN": {"vacuum_step_hafnia_less_silica_eV": -1.099, "slab_gap_eV": 4.124, "highest_filled_state_shares": {"O": 0.94, "Si": 0.0, "Hf": 0.06, "Al": 0.0, "P": 0.0}, "lowest_empty_state_shares": {"O": 0.43, "Si": 0.0, "Hf": 0.55, "Al": 0.01, "P": 0.01}, "threshold_shift_V": -0.003, "largest_force_left_eV_per_angstrom": 0.082, "dopants": {"Al": {"effective_coordination_number": 4.39, "oxygen_bond_angstrom": 1.812, "share_of_its_oxygens_on_Si": 0.11, "share_of_its_oxygens_on_Hf": 0.22}, "P": {"effective_coordination_number": 3.91, "oxygen_bond_angstrom": 1.539, "share_of_its_oxygens_on_Si": 0.18, "share_of_its_oxygens_on_Hf": 0.41}}, "Si_O_Si_bridges": 44, "oxygens_on_one_Si": 8, "O_O_bonds": 0}, "structure_from_the_learned_potentials": {"cell_angstrom": [10.5, 10.5, 30.0], "elements": "O Si O Si O O Si Si O Si O Si O O O O Si O O O O Si Si O O O Si O O O O O Si O O O O Si O O O O Si O O Si Si Si O O O Si O O Si O O O O O O Si Si O O O O O Si Si Si Si O O O O O Hf O Hf O Hf O O O O Hf O O O Hf O O O Hf Hf O O O O O Hf O O O Hf O O O O O Hf Hf Hf Hf Hf Hf O O Hf O O O O Hf Hf O Hf O O Hf O Hf O O O O Hf Hf Hf O O O O O O Al O O Al O P O P O O O O O P O O P O P P O O O O", "tags": "11000111100000111010100001100110101010001001010000001100100111111111110012121112111122121221121111122122122212211212212221221212222211112212121111111111111111111111111111", "positions_angstrom": [[4.542, 2.628, 11.345], [8.536, 1.72, 13.361], [5.775, 4.204, 5.623], [0.482, 7.724, 6.266], [7.397, 4.171, 7.633], [2.792, 3.705, 10.001], [5.732, 9.667, 11.101], [2.02, 8.407, 11.934], [9.798, 1.585, 12.392], [7.151, 4.893, 6.186], [1.87, 5.605, 8.501], [2.647, 4.184, 8.512], [4.549, 8.046, 6.524], [10.038, 4.964, 7.497], [6.745, 2.382, 9.777], [7.676, 5.127, 10.18], [6.594, 6.314, 9.797], [0.224, 9.252, 5.722], [7.574, 7.615, 9.741], [6.677, 8.81, 7.637], [5.628, 0.557, 11.843], [1.114, 0.074, 6.174], [10.056, 5.0, 5.866], [2.691, 8.866, 8.427], [0.391, 0.531, 7.542], [1.86, 5.76, 13.926], [3.37, 5.825, 14.494], [0.072, 7.45, 7.841], [1.223, 1.496, 5.393], [10.156, 6.004, 9.968], [1.6, 2.024, 11.356], [8.544, 4.627, 5.362], [3.076, 9.854, 9.667], [0.797, 4.043, 5.386], [3.214, 0.99, 9.608], [3.434, 2.932, 5.677], [7.024, 10.009, 10.164], [5.918, 7.465, 7.155], [4.088, 4.281, 7.776], [10.306, 6.548, 5.384], [5.688, 8.452, 12.165], [8.363, 1.619, 7.727], [0.286, 5.98, 8.522], [9.857, 3.555, 10.678], [2.669, 10.062, 6.227], [6.094, 2.027, 11.282], [9.507, 0.617, 8.35], [7.537, 9.067, 8.982], [5.611, 6.534, 8.447], [2.092, 7.518, 6.214], [8.942, 9.605, 8.454], [4.738, 3.371, 6.58], [8.926, 2.733, 14.6], [9.993, 1.146, 9.812], [7.131, 2.637, 8.117], [1.788, 3.089, 7.639], [9.307, 5.522, 12.353], [5.706, 2.26, 7.35], [6.842, 6.506, 6.218], [7.193, 4.419, 14.841], [4.564, 9.346, 10.038], [10.489, 2.095, 11.025], [4.744, 7.111, 12.058], [5.513, 6.172, 11.0], [4.515, 6.43, 13.495], [3.248, 7.443, 11.539], [0.388, 10.261, 14.323], [1.964, 9.563, 10.81], [3.074, 2.263, 10.657], [9.19, 5.034, 10.824], [1.808, 2.898, 6.002], [3.081, 8.616, 6.862], [9.094, 8.089, 20.824], [1.966, 9.08, 24.634], [5.097, 0.302, 17.073], [5.466, 9.078, 24.63], [1.953, 8.018, 20.479], [0.177, 6.709, 20.457], [0.018, 8.328, 18.675], [3.717, 2.681, 24.196], [2.266, 2.75, 20.484], [3.753, 1.52, 20.509], [0.254, 0.354, 19.106], [0.789, 7.276, 16.214], [3.719, 4.15, 22.805], [7.218, 4.149, 22.814], [10.447, 6.478, 13.631], [1.975, 6.637, 24.579], [5.156, 8.061, 20.252], [0.216, 4.153, 22.818], [7.216, 2.676, 24.201], [3.88, 5.501, 19.003], [5.624, 0.274, 20.811], [8.966, 6.636, 24.586], [3.562, 6.683, 20.512], [0.442, 1.95, 20.433], [3.608, 10.417, 19.122], [5.354, 2.895, 20.889], [1.84, 5.584, 21.0], [1.97, 3.829, 24.626], [7.22, 1.424, 22.615], [5.49, 9.608, 18.875], [3.724, 6.678, 22.62], [0.209, 1.427, 22.62], [8.985, 5.516, 20.867], [5.469, 5.267, 23.102], [0.214, 9.399, 22.821], [7.219, 6.677, 22.624], [6.733, 1.052, 18.581], [3.715, 9.398, 22.814], [8.964, 3.828, 24.634], [5.4, 4.33, 19.457], [9.122, 4.157, 19.015], [3.718, 7.929, 24.207], [1.822, 9.564, 19.276], [0.216, 7.932, 24.214], [8.966, 5.268, 23.11], [1.97, 0.247, 20.995], [5.468, 1.384, 24.566], [7.216, 7.929, 24.21], [3.715, 1.423, 22.614], [8.747, 0.332, 20.943], [7.218, 9.396, 22.816], [5.468, 6.634, 24.58], [9.13, 9.6, 19.484], [0.215, 2.68, 24.204], [2.595, 8.132, 17.84], [5.467, 0.012, 23.097], [0.218, 6.679, 22.629], [8.964, 9.08, 24.638], [1.965, 0.016, 23.103], [5.464, 3.826, 24.627], [7.111, 7.26, 20.643], [6.97, 6.171, 18.94], [10.171, 5.888, 18.582], [8.166, 7.052, 16.969], [1.964, 1.388, 24.571], [8.965, 0.016, 23.104], [7.201, 1.896, 20.571], [1.969, 5.269, 23.104], [7.185, 3.5, 19.166], [8.962, 1.385, 24.577], [9.034, 2.814, 20.696], [7.332, 8.889, 19.272], [0.177, 3.081, 18.831], [2.613, 0.962, 14.483], [9.923, 7.182, 17.4], [6.013, 5.554, 16.886], [5.545, 5.637, 21.028], [5.696, 4.245, 15.73], [9.602, 5.168, 15.014], [1.963, 10.172, 14.439], [9.367, 9.624, 16.288], [5.596, 1.638, 17.582], [8.655, 3.875, 16.884], [4.606, 2.418, 18.524], [0.667, 7.651, 12.186], [2.449, 9.159, 13.366], [3.243, 7.018, 15.705], [8.596, 4.077, 15.381], [9.388, 8.252, 14.181], [2.189, 9.341, 15.804], [6.735, 6.761, 17.483], [5.992, 2.643, 16.511], [9.462, 9.652, 14.8], [2.208, 7.88, 16.41], [4.102, 4.553, 15.142], [7.257, 2.285, 12.477], [5.828, 7.977, 17.467], [8.477, 0.189, 14.095]]}, "structure_after_r2SCAN": {"cell_angstrom": [10.5, 10.5, 30.0], "elements": "O Si O Si O O Si Si O Si O Si O O O O Si O O O O Si Si O O O Si O O O O O Si O O O O Si O O O O Si O O Si Si Si O O O Si O O Si O O O O O O Si Si O O O O O Si Si Si Si O O O O O Hf O Hf O Hf O O O O Hf O O O Hf O O O Hf Hf O O O O O Hf O O O Hf O O O O O Hf Hf Hf Hf Hf Hf O O Hf O O O O Hf Hf O Hf O O Hf O Hf O O O O Hf Hf Hf O O O O O O Al O O Al O P O P O O O O O P O O P O P P O O O O", "tags": "11000111100000111010100001100110101010001001010000001100100111111111110012121112111122121221121111122122122212211212212221221212222211112212121111111111111111111111111111", "positions_angstrom": [[4.442, 2.612, 11.303], [8.356, 1.945, 13.289], [5.775, 4.204, 5.623], [0.482, 7.724, 6.266], [7.397, 4.171, 7.633], [2.728, 3.754, 10.017], [5.69, 9.738, 11.08], [1.824, 8.48, 11.815], [9.665, 1.757, 12.392], [7.151, 4.893, 6.186], [1.87, 5.605, 8.501], [2.647, 4.184, 8.512], [4.549, 8.046, 6.524], [10.038, 4.964, 7.497], [6.697, 2.404, 9.746], [7.557, 5.128, 10.144], [6.517, 6.355, 9.829], [0.224, 9.252, 5.722], [7.531, 7.631, 9.775], [6.677, 8.81, 7.637], [5.665, 0.619, 11.842], [1.114, 0.074, 6.174], [10.056, 5.0, 5.866], [2.691, 8.866, 8.427], [0.391, 0.531, 7.542], [1.515, 5.961, 13.73], [2.988, 6.004, 14.366], [0.072, 7.45, 7.841], [1.223, 1.496, 5.393], [10.083, 6.008, 9.932], [1.499, 2.067, 11.336], [8.544, 4.627, 5.362], [3.007, 9.926, 9.623], [0.797, 4.043, 5.386], [3.103, 1.064, 9.534], [3.434, 2.932, 5.677], [6.986, 10.022, 10.135], [5.918, 7.465, 7.155], [4.088, 4.281, 7.776], [10.306, 6.548, 5.384], [5.534, 8.54, 12.152], [8.363, 1.619, 7.727], [0.286, 5.98, 8.522], [9.756, 3.559, 10.538], [2.669, 10.062, 6.227], [6.007, 2.095, 11.228], [9.507, 0.617, 8.35], [7.537, 9.067, 8.982], [5.611, 6.534, 8.447], [2.092, 7.518, 6.214], [8.942, 9.605, 8.454], [4.738, 3.371, 6.58], [8.63, 3.004, 14.507], [9.95, 1.114, 9.832], [7.131, 2.637, 8.117], [1.788, 3.089, 7.639], [9.15, 5.496, 12.256], [5.706, 2.26, 7.35], [6.842, 6.506, 6.218], [6.791, 4.664, 14.437], [4.502, 9.484, 10.028], [10.396, 2.138, 10.998], [4.564, 7.225, 12.018], [5.405, 6.265, 11.019], [4.22, 6.641, 13.48], [3.08, 7.535, 11.428], [0.087, 10.265, 14.143], [1.857, 9.674, 10.732], [2.967, 2.289, 10.631], [9.085, 5.025, 10.729], [1.808, 2.898, 6.002], [3.081, 8.616, 6.862], [8.312, 8.567, 20.435], [1.165, 9.558, 24.204], [4.422, 0.687, 16.661], [4.665, 9.556, 24.2], [1.168, 8.519, 20.191], [-0.591, 7.212, 20.032], [-0.667, 8.791, 18.357], [2.916, 3.158, 23.766], [1.524, 3.205, 20.054], [2.992, 1.965, 20.072], [-0.525, 0.819, 18.716], [0.313, 7.541, 15.934], [2.918, 4.628, 22.375], [6.418, 4.627, 22.384], [10.149, 6.646, 13.457], [1.174, 7.115, 24.149], [4.381, 8.482, 19.809], [-0.585, 4.631, 22.388], [6.415, 3.154, 23.771], [3.097, 5.885, 18.568], [4.826, 0.719, 20.397], [8.165, 7.114, 24.156], [2.761, 7.125, 20.034], [-0.319, 2.432, 20.009], [2.838, 10.843, 18.683], [4.561, 3.34, 20.453], [1.044, 6.053, 20.546], [1.169, 4.307, 24.196], [6.42, 1.902, 22.185], [4.721, 10.002, 18.453], [2.924, 7.156, 22.19], [-0.592, 1.905, 22.19], [8.178, 6.012, 20.455], [4.668, 5.745, 22.672], [-0.587, 9.876, 22.39], [6.418, 7.154, 22.194], [6.046, 1.434, 18.202], [2.914, 9.876, 22.384], [8.164, 4.305, 24.204], [4.633, 4.763, 19.022], [8.361, 4.666, 18.669], [2.917, 8.407, 23.777], [1.057, 10.017, 18.934], [-0.585, 8.41, 23.784], [8.166, 5.746, 22.68], [1.195, 0.726, 20.574], [4.667, 1.862, 24.136], [6.416, 8.406, 23.78], [2.914, 1.901, 22.184], [7.936, 0.79, 20.529], [6.418, 9.874, 22.386], [4.667, 7.112, 24.15], [8.352, 10.053, 19.109], [-0.586, 3.158, 23.774], [1.992, 8.302, 17.739], [4.666, 0.49, 22.667], [-0.582, 7.157, 22.198], [8.164, 9.558, 24.208], [1.164, 0.494, 22.673], [4.663, 4.304, 24.197], [6.347, 7.684, 20.206], [6.223, 6.591, 18.497], [9.357, 6.425, 18.164], [7.458, 7.5, 16.538], [1.164, 1.866, 24.141], [8.164, 0.494, 22.674], [6.435, 2.36, 20.156], [1.169, 5.747, 22.674], [6.429, 3.944, 18.766], [8.162, 1.863, 24.147], [8.265, 3.28, 20.309], [6.568, 9.312, 18.855], [-0.554, 3.625, 18.476], [2.252, 1.071, 14.24], [9.232, 7.772, 16.948], [5.408, 5.954, 16.372], [4.752, 6.083, 20.585], [5.285, 4.52, 15.345], [9.169, 5.475, 14.874], [1.673, 10.249, 14.288], [9.009, 9.54, 16.015], [4.948, 2.012, 17.171], [7.96, 4.231, 16.618], [3.933, 2.832, 18.031], [0.42, 7.796, 12.003], [2.2, 9.18, 13.294], [2.78, 7.126, 15.632], [8.138, 4.384, 15.132], [8.949, 8.416, 13.798], [1.88, 9.512, 15.696], [6.044, 7.179, 17.03], [5.5, 2.93, 16.103], [9.132, 9.734, 14.519], [1.741, 8.03, 16.276], [3.624, 4.637, 14.876], [7.118, 2.503, 12.389], [5.098, 8.366, 17.026], [8.217, 0.408, 14.007]]}, "run_times": ["melt and quench of 2 cells with the learned potential PET-MAD, 64 runs (170 atoms): 2,314 to 6,516 s each on 4 vCPUs (AMD EPYC, Intel Xeon).", "r²SCAN relaxation, 128 runs (170 atoms): 113 to 1,440 s each on 16 vCPUs (AMD EPYC, Intel Xeon).", "HSE06 single point, 3 runs (170 atoms): 576 to 967 s each on 16 vCPUs (AMD EPYC, Intel Xeon)."]}